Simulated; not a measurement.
{"formula": "Sc8GaSn2", "space_group": "C2/m", "property": "orbital make-up of the electronic states", "method": {"name": "r²SCAN, with Löwdin's projections of the states", "program": "our DFT code", "known_error": "In our tests on 61 crystals, our DFT code and VASP agreed within 0.05 eV on a centre and 1 point on a share nine times in ten, but another choice of orbitals often changes a share by 10 to 60% of itself, and typically moves a centre by 0.1 eV, or by 0.3 for an early metal's d and 0.7 for a metal's p."}, "notes": ["Our DFT code projects the states on free atoms' orbitals, made orthogonal by Löwdin's method, and our own script averages over energy, so counts and shares are approximate.", "A shell's centre is the mean energy of the middle 80% of its filled states, over all its element's atoms, and its marks are the means around their 10% and 90% points. Its count includes its share of the bonds, so a formally empty shell has one too.", "Energies are from the Fermi level, and states are counted down to −17 eV. A shell may have gaps between its marks, so its centre is a mean and needn't be a level. Weight in a distant band can pull a mark far out, and the centre too.", "Densities of states are of both spins, and are converged to about 5%, except beside narrow peaks and in dips. Those at the Fermi level are averaged over about 0.1 eV, so beside a steep edge they take in its tail.", "The rest of the states lies in shells that aren't named, such as most elements' outer s, or in no orbital, as between the atoms. Most metals' empty p shells aren't projected on, so their neighbours' counts and shares take in part of that weight.", "The d shell of Sc is wide enough to take in part of the neighbours' states, so its weight in the filled states and at the Fermi level can be too high.", "These states are calculated without spin–orbit coupling, which would split Sn 5p."], "caution": "The crystal's structure or ground state is in some doubt; see the notes after the results.", "structure": {"cell": {"a": 18.086, "b": 4.751, "c": 6.188, "beta": 106.07}, "sites": [["Sc", "4i", 0.089, 0, 0.4668], ["Sc", "4i", 0.1518, 0, 0.0069], ["Sc", "4i", 0.2792, 0, 0.6775], ["Sc", "4i", 0.4817, 0, 0.2243], ["Ga", "2a", 0, 0, 0], ["Sn", "4i", 0.3227, 0, 0.2503]], "relaxed_in": "r²SCAN", "starting_structure": "a calculated one from the Alexandria database"}, "values": {"filled_shells": {"Sc 3d": {"electrons_per_atom": 1.9, "centre_eV": -1.2, "lower_mark_eV": -3.8, "upper_mark_eV": -0.2}, "Ga 4s": {"electrons_per_atom": 1.3, "centre_eV": -6.7, "lower_mark_eV": -7.0, "upper_mark_eV": -4.6}, "Ga 4p": {"electrons_per_atom": 2.9, "centre_eV": -2.0, "lower_mark_eV": -3.6, "upper_mark_eV": -1.0}, "Sn 5s": {"electrons_per_atom": 1.4, "centre_eV": -8.0, "lower_mark_eV": -8.6, "upper_mark_eV": -6.0}, "Sn 5p": {"electrons_per_atom": 3.4, "centre_eV": -2.68, "lower_mark_eV": -4.0, "upper_mark_eV": -1.4}}, "states_at_the_fermi_level_per_eV_per_atom": 0.86, "mean_states_per_eV_per_atom_in_ranges_from_the_fermi_level": {"−1.5 to 0 eV": 0.75, "−0.3 to 0 eV": 0.77, "0 to 0.3 eV": 1.07, "0 to 1.5 eV": 1.22}, "shares_at_the_fermi_level_percent": {"Sc 3d": 86, "Sn 5p": 2, "Ga 4p": 2, "the rest": 9}, "states_at_the_fermi_level_per_eV_per_atom_of_its_element": {"Sc 3d": 1.02, "Ga 4s": 0.01, "Ga 4p": 0.22, "Sn 5s": 0.011, "Sn 5p": 0.11}}, "ground_state": {"method": "r²SCAN", "program": "our DFT code", "energy_above_hull_meV_per_atom": 115, "magnetic_order": "ferromagnetic", "kind_of_order_is_decided_in_this_method": false}, "notes_on_the_results": {"notes": ["Within 1.5 eV of the Fermi level the density of states, per eV and atom and averaged over about 0.1 eV, is highest (1.49) at +1.15 eV. Within 1.5 eV of the Fermi level it is lowest (0.12) at −1.20 eV.", "The remaining notes are on the crystal's structure and ground state.", "The magnetic order is undecided, since the lowest states are too close to rank with confidence. DFT often gives a metal weak moments that the real one lacks, so this one's may not be real."]}, "run_times": {"this_property": ["Our DFT code, r²SCAN single point with density of states (11 atoms, 384 k-points, 2,156-point k-mesh for the density of states, spin-polarised): 2.8 min on 16 vCPUs (AMD EPYC)."]}}